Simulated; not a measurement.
{"formula": "La4Ge2N", "space_group": "Cmce", "property": "Bader charges", "method": {"name": "r²SCAN, with Bader's analysis of the density", "program": "our DFT code", "known_error": "In our tests on over 100 crystals, our DFT code's and VASP's mean charges of an element differed by 0.01 e in the median, and by about 0.3 e at most, in perchlorates, where our DFT code's match a calculation with all the electrons."}, "notes": ["A Bader charge is not an oxidation state: in a salt it's usually smaller, and in an alloy it also counts how the atoms share the space.", "Our own script averages the atoms' charges, and gives any maximum of the density on a bond between two like atoms of a non-metal or metalloid to those atoms.", "Electrons between the atoms, as in an electride, count as an atom's unless the density has a maximum there."], "structure": {"cell": {"a": 6.852, "b": 15.816, "c": 7.161}, "sites": [["La", "8e", 0.25, 0.0181, 0.25], ["La", "8f", 0, 0.1748, 0.9451], ["Ge", "8f", 0, 0.1352, 0.5261], ["N", "4a", 0, 0, 0]], "relaxed_in": "r²SCAN", "starting_structure": "a calculated one from the Alexandria database"}, "values": {"mean_charges_e": {"La": 1.45, "Ge": -2.0, "N": -1.81}, "mean_basin_volumes_Å3": {"La": 24.7, "Ge": 39.9, "N": 15.3}}, "ground_state": {"method": "r²SCAN", "program": "our DFT code", "energy_above_hull_meV_per_atom": 50, "magnetic_order": "none"}, "run_times": {"this_property": ["Our DFT code, r²SCAN single point with Bader charges (14 atoms, 300 k-points): 20 s on 16 vCPUs (AMD EPYC)."]}}